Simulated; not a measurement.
{"formula": "ZrRh3", "space_group": "Pm-3m", "property": "electron–phonon coupling and superconductivity", "method": {"name": "Harmonic phonons and their coupling to the electrons by linear response in r²SCAN, without spin–orbit coupling, and then the isotropic Eliashberg equations, with an assumed μ* of 0.13, the conventional value (arXiv:cond-mat/9604124), which we take at the phonons' root mean square energy", "program": "dft", "known_error": "In our tests on 39 superconductors it gave 0.3 to 5.5 times the measured transition temperature, and typically 1.3 times, on 20 its λ was typically 1.5 times the value inferred from experiment, and a few metals that hardly superconduct, or don't, got transitions of up to 12 K."}, "notes": ["The mesh of phonons stands for a supercell 12 Å wide. The electrons' smearing of 0.4 eV, with which the phonons were calculated, can hide a weak charge-density wave. For the sums over the Fermi surface, the phonons and their coupling were interpolated onto a much denser mesh.", "Our own script gets the gap at 0 K, which is Δ and not 2Δ, from the isotropic transition by Mitrović's fit, the coherence length from that gap, and the penetration depth from λ and the plasma energy, as means over directions for a crystal without defects."], "caution": "Some of these results are doubtful; see the notes after them.", "structure": {"cell": {"a": 3.93}, "sites": [["Zr", "1a", 0, 0, 0], ["Rh", "3c", 0, 0.5, 0.5]], "relaxed_in": "r²SCAN", "starting_structure": "a measured one from the Crystallography Open Database"}, "values": {"electron_phonon_coupling_lambda": 0.43, "lambda_by_the_element_that_moves": {"Zr": 0.11, "Rh": 0.33}, "three_lowest_branches_share_of_lambda_percent": 25, "most_strongly_coupled_share_of_the_zone_that_gives_half_of_lambda_percent": 44, "superconducting_temperature_K": 0.63, "superconducting_temperature_at_other_mu_star_K": {"0.10": 1.3, "0.16": 0.24}, "superconducting_temperature_anisotropic_K": 0.61, "superconducting_temperature_by_mcmillans_formula_K": 0.69, "superconducting_temperature_by_allen_and_dynes_formula_K": 0.7, "superconducting_gap_meV": 0.096, "london_penetration_depth_nm": 38, "coherence_length_nm": 780, "sommerfeld_coefficient_with_phonon_enhancement_mJ_per_K2_per_mol_of_formula_units": 11, "states_of_both_spins_at_fermi_level_per_eV_per_atom": 0.83, "plasma_energy_eV": 6.2, "root_mean_square_fermi_speed_1e6_m_per_s": 0.51, "coupling_weighted_logarithmic_mean_phonon_energy_meV": 19, "coupling_weighted_root_mean_square_phonon_energy_meV": 20, "lambda_times_mean_square_phonon_energy_meV2": 160, "phonon_energy_below_which_half_of_lambda_lies_meV": 19, "highest_phonon_energy_meV": 29}, "ground_state": {"method": "r²SCAN", "program": "dft", "energy_above_hull_meV_per_atom": 0, "magnetic_order": "none"}, "notes_on_the_results": {"notes": ["The anisotropic transition temperature is from equations that let the gap vary over the Fermi surface, and follow the density of states away from the Fermi level. At a quarter of that temperature, the middle 90% of the states at the Fermi level have gaps of 0.071 to 0.106 meV, a spread of 38% of their mean. With a transition under 1 K, that spread is unsure, and isn't among the values.", "With an eighth of the points on the mesh for the Fermi surface, λ comes out within 1%, and the transition within 0.1 K. The density of states on the mesh for the Fermi surface is 4% above the converged one, so λ is probably about as much too high. The figure that is given for the states at the Fermi level is the converged one, and not the mesh's. The phonons' own mesh wasn't refined. The phonons were calculated directly at none of the wavevectors that would double the primitive cell, so an instability there could be missed."]}, "run_times": {"this_property": ["r²SCAN single point (4 atoms, 128 k-points): 4 s on 4 vCPUs (AMD EPYC).", "r²SCAN relaxation, 2 runs (4 atoms): 8 s (686 k-points, 4 steps) and 12 s (3,456 k-points, 2 steps) on 4 vCPUs (AMD EPYC).", "r²SCAN DFPT electron–phonon coupling with its ground state, Boltzmann resistivity and Eliashberg equations (4 atoms, 9×9×9 k-mesh, 3×3×3 q-mesh, 26×26×26 fine k- and q-mesh): 2.7 min on 16 vCPUs (AMD EPYC).", "Together these used 45 vCPU-minutes."]}}